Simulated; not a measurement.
{"formula": "MgTe2", "space_group": "Pa-3", "property": "point defect", "of": {"defect": "Se on Te's site"}, "method": {"name": "HSE06 supercell at one k-point, with the atoms held where r²SCAN+rVV10 left them after a search in PBEsol, and corrected for its size", "program": "VASP 6.6.1, with our DFT code for the band gap and the permittivities, and pydefect 0.10.1 for the correction", "known_error": "This sort of defect wasn't checked systematically, but donors' levels deeper than 0.1 eV were 0.3 eV from measured ones on average, and anion vacancies' 0.5 eV."}, "notes": ["Charges from +2 to −2 were calculated, in a supercell of 48 atoms whose images lie 12.2 Å apart. There, at one mean-value k-point, away from Γ, VASP relaxed 14 defect structures with PBEsol, and then, with r²SCAN+rVV10, the best at each charge that the defect held. A relaxation stops, often at its first step in the second functional, once it is predicted to gain under 4 meV more in the first or 8 meV in the second, and that gain is counted. One that runs out of steps may have up to 50 meV left. The size correction (after Kumagai and Oba) uses a static permittivity of 12.5.", "An electron that might trap itself beside it wasn't sought. Only the nearest neighbours are listed, so longer bonds may be left out.", "The remaining notes are on the crystal's structure and ground state.", "The gap in r²SCAN+rVV10 is typically 20 to 30% too narrow, by our tests."], "caution": "Some of these results are doubtful; see the notes after them.", "values": {"host_band_gap_eV": 1.82, "stable_charges": [0, -1, -2], "transition_levels": [{"charges": "0/-1", "above_valence_band_eV": 1.62, "below_conduction_band_eV": 0.2}, {"charges": "-1/-2", "above_valence_band_eV": 1.76, "below_conduction_band_eV": 0.06}]}, "structure": {"cell": {"a": 7.044}, "sites": [["Mg", "4a", 0, 0, 0], ["Te", "8c", 0.3868, 0.3868, 0.3868]], "relaxed_in": "r²SCAN+rVV10", "starting_structure": "a measured one from the Crystallography Open Database"}, "ground_state": {"method": "r²SCAN+rVV10", "program": "our DFT code", "energy_above_hull_meV_per_atom": 0, "magnetic_order": "none"}, "notes_on_the_results": {"notes": ["VASP then ran HSE06 on three of the defect's structures and on the perfect cell, with the atoms held. Those are the states that were stable in r²SCAN or might become so, and the hybrid hasn't tested any other charge. The valence-band top is the perfect cell's highest level, moved by r²SCAN's step from its k-point to the true top, and the gap of 1.8 eV is HSE06's by our DFT code. These values leave out spin–orbit coupling, which narrows the ground state's gap by 0.07 eV.", "As the Fermi level rises through the gap, the defect's charge goes from 0 to −1, then −2. (0/−1) lies 1.62 eV above the valence-band top and 0.20 eV below the conduction-band bottom. (−1/−2) lies 1.76 eV above the valence-band top and 0.06 eV below the conduction-band bottom. No positive state was found to be stable in the gap.", "Counting from the valence-band top, the study from r²SCAN+rVV10's energies, in the same gap, has (0/−1) at 1.53 eV.", "At a charge of 0, it has 1 Te at 2.59 Å and 3 Mg at 2.80 Å, where Te had 1 Te at 2.76 Å and 3 Mg at 2.95 Å. At a charge of −1, with one unpaired electron and 89% of the atoms' spin on one Te and one Se, it has 3 Mg at 2.66 Å and 1 Te at 3.03 Å, where Te had 1 Te at 2.76 Å and 3 Mg at 2.95 Å. At a charge of −2, it has 3 Mg at 2.57 Å, where Te had 1 Te at 2.76 Å and 3 Mg at 2.95 Å (of which 1 Te is now 3.55 Å away), and lies 0.5 Å off the site.", "That near the conduction-band bottom, and at so high a charge, (−1/−2) may not lie in the gap at all, given the error of the correction for the cell's size.", "The charge −1 is stable by only 0.07 eV, which is within this method's error, so it may not be stable at all."]}, "run_times": {"this_property": ["Our DFT code, r²SCAN single point, 2 runs (12 atoms): 5 s (32 k-points) and 13 s (108 k-points) on 4 vCPUs.", "Our DFT code, r²SCAN single point with band energies, 3 runs (12 atoms): from 7 s (32 k-points, bands at 9 k-points) to 11 s (32 k-points, bands at 33 k-points) on 4 vCPUs, summing to 26 s.", "Our DFT code, HSE06 single point with band energies (12 atoms, 54 k-points, bands at 1 k-point): 61 s on 16 vCPUs (AMD EPYC).", "Our DFT code, r²SCAN DFPT Γ-point phonons, permittivity and Born charges with their ground state (12 atoms, 5×5×5 k-mesh, further k-points of its own for the field's response): 54 s on 16 vCPUs (AMD EPYC).", "pydefect, finite-size charge corrections, 17 runs: 2 to 4 s each on 4 vCPUs (AMD EPYC), summing to 45 s.", "Its runs, timed or not, include those on the perfect crystal, and the semilocal search for the defect's structures."]}}